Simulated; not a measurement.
{"formula": "TeO2", "space_group": "P4_12_12", "property": "point defect", "of": {"defect": "Al on Te's site"}, "method": {"name": "r²SCAN supercell at one k-point, searched from several starting structures in PBEsol, corrected for its size, and set against HSE06's band edges, with the energies of the states that are stable or nearly so from a larger supercell of 96 atoms", "program": "VASP 6.6.1, with our DFT code for the band edges and the permittivity, and pydefect 0.10.1 for the correction", "known_error": "Twenty-four acceptors' levels were 0.26 eV from measured ones on average, and mostly too deep; formation energies were 0.5 eV off for Schottky and Frenkel pairs, nearly all in halides, and a like calculation of neutral oxygen vacancies was 0.8 eV off; those tests had no larger supercell, with which 21 acceptors' error fell from 0.22 to 0.16 eV."}, "notes": ["Charges from −1 to −3 were calculated, in a supercell of 48 atoms whose images lie 9.7 Å apart. There, at one mean-value k-point, away from Γ, VASP relaxed eleven defect structures with PBEsol, and then, with r²SCAN, the best at each charge that the defect held. A relaxation stops, often at its first step in the second functional, once it is predicted to gain under 4 meV more in the first or 8 meV in the second, and that gain is counted. One that runs out of steps may have up to 50 meV left. The size correction (after Kumagai and Oba) uses a static permittivity of 20 to 24 by axis.", "The remaining notes are on the crystal's structure and ground state.", "The gap in r²SCAN is typically 20 to 30% too narrow, by our tests."], "caution": "Some of these results are doubtful; see the notes after them.", "structure": {"cell": {"a": 4.845, "c": 7.704}, "sites": [["Te", "4a", 0.0299, 0.0299, 0], ["O", "8b", 0.1389, 0.262, 0.184]], "relaxed_in": "r²SCAN", "starting_structure": "a calculated one from the Materials Project"}, "values": {"host_band_gap_eV": 4.16, "stable_charges": [-1, -3], "further_charges_may_be_stable": true, "transition_levels": [{"charges": "-1/-3", "above_valence_band_eV": 3.68, "below_conduction_band_eV": 0.47}], "formation_energy_with_fermi_level_at_valence_band_top_eV": {"-1": 3.6, "-3": 10.96}, "formation_energy_with_fermi_level_in_mid_gap_eV": 1.52, "growth_for_these_energies": {"favours_the_defect": "most", "chemical_potentials_from_elements_at_0_K_eV": {"Al": -5.96, "Te": 0.0}, "in_equilibrium_with": ["solid Al₂TeO₆ (structure by analogy)"]}}, "ground_state": {"method": "r²SCAN", "program": "our DFT code", "energy_above_hull_meV_per_atom": 0, "magnetic_order": "none"}, "notes_on_the_results": {"notes": ["Aligned by the mean electrostatic potential, HSE06's valence-band top lies 0.50 eV below r²SCAN's, and its conduction-band bottom 0.25 eV above r²SCAN's, whose gap is 3.40 eV with the supercell's settings. These values leave out spin–orbit coupling, which narrows the ground state's gap by 0.09 eV. Unless it is said below, a deep level stays put while those edges move, so its depth changes by that edge's shift.", "With r²SCAN, VASP also relaxed the states that are stable or nearly so in a larger supercell, of 96 atoms whose images lie 12.4 Å apart, and corrected them likewise. That changed their energies by 0.00 eV at −1 and +0.53 eV at −3. The results include those changes, while the structures and any other state's energy are the first cell's. Counting from the valence-band top, the first cell alone gave (0/−1) not settled; (−1/−3) unsettled at 3.42 eV.", "The level (−1/−3) is where those two charges cross, but the charge −2 may be stable between them, since not every starting structure settled in the search for a distortion that traps its hole. The charge of −1 may not be stable at all, since the state at a charge of −2 may lie lower. It isn't known whether the defect can turn positive.", "At a charge of −3, it has 4 O at 1.74 to 1.77 Å, where Te had 4 O at 1.88 to 2.13 Å, and lies 0.6 Å off the site, and one O atom has moved 1.6 Å towards the defect's site. At a charge of −1, it has 4 O at 1.74 to 1.83 Å, where Te had 4 O at 1.88 to 2.13 Å, and lies 0.5 Å off the site.", "Not every starting structure settled in the search for a distortion that traps a hole at a charge of −3, so a lower state at a charge of −2 may have been missed.", "These further numbers aren't settled. With a calculated band mass of 2.3 free-electron masses, a hydrogen-like model would bind the hole at a charge of 0 by roughly 0.072 eV. With a calculated band mass of 2.3 free-electron masses, a hydrogen-like model would bind the hole at a charge of −2 by roughly 0.64 eV, though it doesn't hold for so tight an orbit.", "No charge more positive than −1 was calculated. The defect may rearrange again to take more carriers, so which of those are stable isn't known.", "These numbers aren't settled, and are only for information. With the Fermi level at the valence-band top, the formation energy came out at 3.52 eV or less at a charge of 0. A bound isn't a run's energy, but that of the next charge with a weakly bound carrier added.", "O₂ is taken as no richer than at 1000 K and 1 bar, and all else is at 0 K. With the Fermi level less than 0.56 eV below the conduction-band bottom its energy is below zero, so it would form until it had pushed the Fermi level back.", "By this method, the last electron at a charge of −3 is bound hardly more deeply, if at all, than one that traps itself in the perfect crystal, which gains 0.48 eV with its self-interaction avoided. So it may belong or pass to the host, and that charge may not be stable. Only the nearest neighbours are listed, so longer bonds may be left out. HSE06 often makes so wide a gap too narrow, by a few tenths of an eV or, in the widest, by over 2 eV, so levels may lie further from one edge or both than is given, and one just inside the true gap may be missed. The edges' error also passes into the formation energies of charged states, and of those with a shallow or localised carrier.", "Another form of this crystal is 1 meV per atom lower, so this one may be unstable to a distortion that this supercell can't hold.", "The remaining notes are on the crystal's structure and ground state.", "The crystal's relaxation began in space group P2_12_12_1 with 12 atoms in the primitive cell, and ended within 0.03 Å of the higher symmetry of space group P4_12_12."]}, "run_times": {"this_property": ["Our DFT code, r²SCAN single point, 2 runs (12 atoms): 14 s (75 k-points) and 18 s (216 k-points) on 4 vCPUs (AMD EPYC).", "Our DFT code, HSE06 single point with band energies (12 atoms, 32 k-points, bands at 3 k-points): 34 s on 16 vCPUs (AMD EPYC).", "Our DFT code, r²SCAN single point with band energies (12 atoms, 96 k-points, bands at 4 k-points): 7 s on 4 vCPUs (AMD EPYC).", "Our DFT code, r²SCAN DFPT Γ-point phonons, permittivity and Born charges with their ground state (12 atoms, 75 k-points, further k-points of its own for the field's response): 28 s on 16 vCPUs (AMD EPYC).", "pydefect, finite-size charge corrections, 15 runs: 2 to 3 s each on 4 vCPUs (AMD EPYC), summing to 36 s.", "Its runs, timed or not, include those on the perfect crystal, and any on an element, but not those behind its hull of competing phases."]}}